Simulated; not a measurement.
{"formula": "NiRhPt6", "space_group": "P4/mmm", "property": "orbital make-up of the electronic states", "method": {"name": "r²SCAN, with Löwdin's projections of the states", "program": "our DFT code", "known_error": "In our tests on 61 crystals, our DFT code and VASP agreed within 0.05 eV on a centre and 1 point on a share nine times in ten, but another choice of orbitals often changes a share by 10 to 60% of itself, and typically moves a centre by 0.1 eV, or by 0.3 for an early metal's d and 0.7 for a metal's p."}, "notes": ["Our DFT code projects the states on free atoms' orbitals, made orthogonal by Löwdin's method, and our own script averages over energy, so counts and shares are approximate.", "A shell's centre is the mean energy of the middle 80% of its filled states, over all its element's atoms, and its marks are the means around their 10% and 90% points. Its count includes its share of the bonds, so a formally empty shell has one too.", "Energies are from the Fermi level, and states are counted down to −12 eV. A shell may have gaps between its marks, so its centre is a mean and needn't be a level. Weight in a distant band can pull a mark far out, and the centre too.", "Densities of states are of both spins, and are converged to about 5%, except beside narrow peaks and in dips. Those at the Fermi level are averaged over about 0.1 eV, so beside a steep edge they take in its tail.", "The rest of the states lies in shells that aren't named, such as most elements' outer s, or in no orbital, as between the atoms. Most metals' empty p shells aren't projected on, so their neighbours' counts and shares take in part of that weight.", "These states are calculated without spin–orbit coupling, which would split Pt 5d.", "The remaining notes are on the crystal's structure and ground state.", "The magnetic orders were compared without spin–orbit coupling, which is strong on Rh, and can change which is lowest.", "r²SCAN can give a metal moments that are too large, or that the real one lacks, and can choose the wrong order."], "structure": {"cell": {"a": 3.881, "c": 7.783}, "sites": [["Ni", "1a", 0, 0, 0], ["Rh", "1b", 0, 0, 0.5], ["Pt", "1c", 0.5, 0.5, 0], ["Pt", "1d", 0.5, 0.5, 0.5], ["Pt", "4i", 0, 0.5, 0.2457]], "relaxed_in": "r²SCAN", "starting_structure": "a calculated one from the Alexandria database"}, "values": {"filled_shells": {"Ni 3d": {"electrons_per_atom": 8.7, "centre_eV": -2.02, "lower_mark_eV": -4.2, "upper_mark_eV": -0.5}, "Rh 4d": {"electrons_per_atom": 8.2, "centre_eV": -2.78, "lower_mark_eV": -5.9, "upper_mark_eV": -0.5}, "Pt 5d": {"electrons_per_atom": 8.9, "centre_eV": -3.63, "lower_mark_eV": -6.2, "upper_mark_eV": -0.9}}, "states_at_the_fermi_level_per_eV_per_atom": 1.09, "mean_states_per_eV_per_atom_in_ranges_from_the_fermi_level": {"−1.5 to 0 eV": 1.31, "−0.3 to 0 eV": 1.18, "0 to 0.3 eV": 1.14, "0 to 1.5 eV": 0.66}, "shares_at_the_fermi_level_percent": {"Pt 5d": 64, "Ni 3d": 17, "Rh 4d": 13, "the rest": 6}, "states_at_the_fermi_level_per_eV_per_atom_of_its_element": {"Ni 3d": 1.47, "Rh 4d": 1.15, "Pt 5d": 0.93}}, "ground_state": {"method": "r²SCAN", "program": "our DFT code", "energy_above_hull_meV_per_atom": 9, "magnetic_order": "ferromagnetic"}, "notes_on_the_results": {"notes": ["Within 1.5 eV of the Fermi level the density of states, per eV and atom and averaged over about 0.1 eV, is highest (1.41) at −1.10 eV. Within 1.5 eV of the Fermi level it is lowest (0.25) at the upper end of that range."]}, "run_times": {"this_property": ["Our DFT code, r²SCAN single point with density of states, 2 runs (8 atoms, 2,601-point k-mesh for the density of states, spin-polarised): 39 s (405 k-points) and 75 s (1,372 k-points) on 16 vCPUs (AMD EPYC)."]}}